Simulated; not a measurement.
{"formula": "SrC2", "space_group": "I4/mmm", "property": "relaxed structure and ground state", "method": {"name": "BEEF-vdW", "program": "VASP 6.6.1", "in_general": "The crystal is relaxed with density functional theory in VASP, a plane-wave PAW code, using BEEF-vdW, a nonlocal van der Waals functional that was trained on molecules, solids and surfaces, with spin. DFT starts from a learned potential's guess (PET-MAD or PET-OMat) where that lies near the starting structure, and from the starting structure too where the guess goes far. A few collinear magnetic orders are tried wherever a moment survives, and the relaxation keeps the starting symmetry unless such an order lowers it. All this is at 0 K, for perfectly ordered crystals, without zero-point energy, spin–orbit coupling or a Hubbard U. VASP gives the energies, forces and stresses, and our own optimiser moves the atoms and the cell, with the stress corrected for the finite cutoff."}, "values": {"volume_Å3_per_atom": 19.64, "density_g_per_cm3": 3.15, "formation_energy_eV_per_atom": -0.135, "band_gap_eV": 1.95, "least_direct_gap_eV": 2.68, "magnetic_order": "none"}, "structure": {"cell": {"a": 4.151, "c": 6.837}, "sites": [["Sr", "2a", 0, 0, 0], ["C", "4e", 0, 0, 0.4079]], "relaxed_in": "BEEF-vdW", "starting_structure": "a calculated one from the Materials Project", "before_relaxation": {"space_group": "I4/mmm", "cell": {"a": 4.098, "c": 6.813}, "sites": [["Sr", "2a", 0, 0, 0], ["C", "4e", 0, 0, 0.4079]]}}, "notes_on_the_results": {"notes": ["Relaxed SrC₂: space group I4/mmm, 3 atoms in the primitive cell, 19.64 Å³ per atom, 3.15 g/cm³", "Neighbours: Sr has 10 C (2 at 2.79 and 8 at 3.00 Å). C has 1 C at 1.26 Å and 5 Sr (1 at 2.79 and 4 at 3.00 Å).", "Formation energy: −0.135 eV per atom, from fcc Sr (space group Fm-3m) and graphite (space group P6_3/mmc).", "Magnetism: no moments survive from a start with parallel spins.", "Band gap (BEEF-vdW): 1.95 eV, indirect, from a point near k = (0, 0, 0.75) to the zone-boundary point k = (0.5, 0.5, 0). The least direct gap is 2.68 eV, at the zone-boundary point k = (0.5, 0.5, 0). Here k is in the reciprocal axes of the conventional cell."]}, "run_times": {"this_calculation": ["VASP, BEEF-vdW single point, 2 runs (3 atoms): 10 s (7×7×7 k-mesh) and 30 s (75 k-points, spin-polarised, light settings) on 16 vCPUs (AMD EPYC).", "The learned potential PET-OMat, finite-difference Hessian to precondition DFT's relaxation (3 atoms): 10 s on 4 vCPUs (AMD EPYC).", "VASP, BEEF-vdW relaxation (3 atoms, 75 k-points, 4 steps): 22 s on 16 vCPUs (AMD EPYC).", "VASP, BEEF-vdW single point with band energies (3 atoms, 144 k-points, bands at 102 k-points): 21 s on 16 vCPUs (Intel Xeon).", "Together these used 23 vCPU-minutes."]}}